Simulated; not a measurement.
{"formula": "NaTl3Be2Cl8", "space_group": "P-3m1", "property": "refractive index and optical absorption", "method": {"name": "r²SCAN+rVV10 by independent particles, moved to HSE06's gap, without excitons, local fields, phonons or spin–orbit coupling", "program": "dft", "known_error": "In our tests on 54 crystals with direct gaps over 1.2 eV, it missed the refractive index measured below the gap by 3% on average, while Abbe numbers were about a quarter too high, and absorption near the edge was often only half the measured."}, "notes": ["The onsets share the error of HSE06's gap. In our tests on ten halides of Tl or Pb, HSE06 without spin–orbit coupling missed the measured gap by 0.3 eV on average, either way.", "In our tests on five halides of Tl or Pb, HSE06's gap with the coupling was 0.4 to 1.0 eV narrower than the measured one.", "The remaining notes are on the crystal's structure and ground state.", "Without spin–orbit coupling, the gap in r²SCAN+rVV10 of a halide of Tl or Pb is typically about 10% too narrow.", "With spin–orbit coupling a gap in r²SCAN+rVV10 is usually too narrow, so it needn't be nearer the real one than the gap without."], "caution": "Some of these results are doubtful; see the notes after them.", "structure": {"cell": {"a": 6.802, "c": 8.699}, "sites": [["Na", "1a", 0, 0, 0], ["Tl", "1b", 0, 0, 0.5], ["Tl", "2d", "1/3", "2/3", 0.1406], ["Be", "2d", "1/3", "2/3", 0.7119], ["Cl", "2d", "1/3", "2/3", 0.4849], ["Cl", "6i", 0.1733, 0.8267, 0.8001]], "relaxed_in": "r²SCAN+rVV10", "starting_structure": "a calculated one, made by putting other elements into a structure from the Materials Project or the Crystallography Open Database and relaxing it with the learned potential PET-OMat"}, "values": {"refractive_index_at_long_wavelengths": 1.88, "electronic_permittivity": 3.53, "refractive_index_at_589_nm": 1.92, "refractive_index_at_589_nm_by_polarisation": {"across c": 1.91, "along c": 1.95}, "birefringence_at_long_wavelengths": 0.044, "birefringence_at_589_nm": 0.047, "abbe_number": 29, "onset_of_direct_absorption_at_1_per_μm_eV": 5.29, "onset_above_band_gap_eV": 0.0, "onset_of_direct_absorption_at_10_per_μm_eV": 5.56, "direct_absorption_at_589_nm_per_μm": 0, "efficiency_of_an_ideal_solar_cell_0.5_μm_thick_by_direct_absorption_percent": 0.0}, "ground_state": {"method": "r²SCAN+rVV10", "program": "dft", "energy_above_hull_meV_per_atom": 21, "magnetic_order": "none"}, "notes_on_the_results": {"notes": ["Every transition is moved up by 0.58 eV, which makes the least direct gap 5.29 eV, as in HSE06. That is also its band gap.", "The transition across r²SCAN+rVV10's least direct gap, at L, is allowed: its Kane energy 2|p|²/m is 2.77 eV, as a mean over polarisations (1.8 across c and 4.7 along c).", "The polarisations' onsets lie close together: their spread, from where one reaches 1 per μm to where all do, is 0.01 eV.", "Up to 12 eV, the mean ε₂, smoothed by 0.1 eV, has peaks of 6.1 at 7.0 eV and 4.0 at 10.9 eV.", "Spin–orbit coupling, which is left out, narrows the least direct gap by 0.30 eV, and may move the onsets by as much."]}, "run_times": {"this_property": ["HSE06 single point with band energies (14 atoms, 18 k-points, bands at 3 k-points): 17 s on 16 vCPUs (AMD EPYC).", "r²SCAN+rVV10 single point with independent-particle optics (14 atoms, 4×4×4 k-mesh, 118 bands, k·p interpolation between the k-points): 72 s on 4 vCPUs (Intel Xeon).", "r²SCAN+rVV10 single point with independent-particle optics (14 atoms, 4×4×4 k-mesh, 1 k-point for the optics, 37 empty bands): 53 s on 4 vCPUs (Intel Xeon).", "Together these used 13 vCPU-minutes."]}}